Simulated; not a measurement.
{"formula": "NaInSn2F8", "space_group": "P2/m", "property": "spin–orbit splittings at the band edges", "method": {"name": "r²SCAN with spin–orbit coupling", "program": "dft", "known_error": "In our tests on 11 semiconductors with no atom heavier than tellurium, r²SCAN's split-off energies were typically 5% under the measured ones (in Carrier and Wei, arXiv:cond-mat/0403409), while its gaps are usually too narrow, and its spin splittings have had only one test against measurement (Sakano et al., arXiv:1205.3005)."}, "notes": ["The bands, and so the gap, were made self-consistent with spin–orbit coupling, with no atom moved.", "The crystal has an inversion, which with time reversal keeps every level twofold, so no band's spins are split.", "Coordinates of k are in the reciprocal axes of the conventional cell.", "The remaining notes are on the crystal's structure and ground state.", "The gap of a halide in r²SCAN+rVV10 is typically 25 to 35% too narrow, by our tests."], "values": {"r²SCAN_gap_without_the_coupling_eV": 3.21, "r²SCAN_gap_with_the_coupling_eV": 3.2, "valence_top_at": "near k = (0.29, 0.5, −0.04)", "conduction_bottom_at": "zone-boundary point k = (0.5, 0, 0)", "valence_spin_splitting_meV": 0, "valence_spin_splitting_coefficient_α_eV_Å": 0, "conduction_spin_splitting_meV": 0, "conduction_spin_splitting_coefficient_α_eV_Å": 0}, "structure": {"cell": {"a": 5.945, "b": 3.997, "c": 7.668, "beta": 92.77}, "sites": [["Na", "1a", 0, 0, 0], ["In", "1c", 0, 0, 0.5], ["Sn", "2n", 0.4654, 0.5, 0.7517], ["F", "2m", 0.1689, 0, 0.2793], ["F", "2m", 0.2869, 0, 0.7167], ["F", "2n", 0.1933, 0.5, 0.5414], ["F", "2n", 0.2435, 0.5, 0.9533]], "relaxed_in": "r²SCAN+rVV10", "starting_structure": "a calculated one from the Alexandria database"}, "ground_state": {"method": "r²SCAN+rVV10", "program": "dft", "energy_above_hull_meV_per_atom": 76, "magnetic_order": "none"}, "notes_on_the_results": {"notes": ["Without the coupling, neither edge is a threefold level that lies clear of the other bands, so no split-off energy is given.", "The remaining notes are on the crystal's structure and ground state.", "The crystal's relaxation began in space group P-1 with 12 atoms in the primitive cell, and ended within 0.03 Å of the higher symmetry of space group P2/m."]}, "run_times": {"this_property": ["r²SCAN single point (12 atoms, 48 k-points): 8 s on 4 vCPUs (Intel Xeon).", "r²SCAN single point (12 atoms, 210 k-points): 8 s on 16 vCPUs (Intel Xeon).", "r²SCAN single point with band energies (12 atoms, 48 k-points, bands at 187 k-points): 7 s on 16 vCPUs (Intel Xeon).", "r²SCAN single point with band energies, 2 runs (12 atoms, 48 k-points): 9 s (bands at 15 k-points) and 16 s (bands at 38 k-points) on 4 vCPUs (Intel Xeon).", "r²SCAN+SOC single point with band energies (12 atoms, 48 k-points, with a search for the band edges over many further k-points): 15 s on 16 vCPUs (Intel Xeon).", "Together these used 10 vCPU-minutes."]}}